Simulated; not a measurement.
{"formula": "Ta2O5", "space_group": "C2/c", "property": "point defect", "of": {"defect": "interstitial O"}, "method": {"name": "r²SCAN supercell at one k-point, searched from several starting structures in PBEsol, corrected for its size, and set against HSE06's band edges, with the energies of the states that are stable or nearly so from a larger supercell of 168 atoms", "program": "VASP 6.6.1, with our DFT code for the band edges and the permittivity, and pydefect 0.10.1 for the correction", "known_error": "This sort of defect wasn't checked systematically, but donors' levels deeper than 0.1 eV were 0.4 eV from measured ones on average, and anion vacancies' 0.6 eV; formation energies were 0.5 eV off for Schottky and Frenkel pairs, nearly all in halides, and a like calculation of neutral oxygen vacancies was 0.8 eV off; those tests had no larger supercell."}, "notes": ["Charges from +2 to −2 were calculated, in a supercell of 70 atoms whose images lie 9.7 Å apart. There, at one mean-value k-point, away from Γ, VASP relaxed 37 defect structures with PBEsol, and then, with r²SCAN, the best at each charge that the defect held. A relaxation stops, often at its first step in the second functional, once it is predicted to gain under 4 meV more in the first or 8 meV in the second, and that gain is counted. One that runs out of steps may have up to 50 meV left. The size correction (after Kumagai and Oba) uses a static permittivity of 20 to 47 by axis.", "Each charge's spin was chosen in PBEsol, at a k-point that splits degenerate levels, so a higher one may be the true one. Only its likeliest places were calculated, so a lower one may have been missed. Only the nearest neighbours are listed, so longer bonds may be left out. In such a compound of Ta, HSE06's gap may be too wide as well as too narrow, and the levels' depths err with it. The edges' error also passes into the formation energies of charged states, and of those with a shallow or localised carrier.", "The remaining notes are on the crystal's structure and ground state.", "In a wide-gap oxide of Ti, V, Nb, Ta, Mo or W, the gap in r²SCAN is typically 0 to 15% below the measured edge of absorption, by our tests."], "structure": {"cell": {"a": 12.82, "b": 4.867, "c": 5.534, "beta": 103.83}, "sites": [["Ta", "8f", 0.1403, 0.2463, 0.2653], ["O", "4e", 0, 0.1032, 0.25], ["O", "8f", 0.1103, 0.4452, 0.975], ["O", "8f", 0.2049, 0.0707, 0.6276]], "relaxed_in": "r²SCAN", "starting_structure": "a calculated one from the Open Quantum Materials Database"}, "values": {"host_band_gap_eV": 4.69, "stable_charges": [2, 0, -2], "transition_levels": [{"charges": "+2/0", "above_valence_band_eV": 1.31, "below_conduction_band_eV": 3.38}, {"charges": "0/-2", "above_valence_band_eV": 2.6, "below_conduction_band_eV": 2.1}], "formation_energy_with_fermi_level_at_valence_band_top_eV": {"+2": 0.37, "+1": 1.83, "0": 3.0, "-1": 5.81, "-2": 8.19}, "formation_energy_with_fermi_level_in_mid_gap_eV": 3.0, "growth_for_these_energies": {"favours_the_defect": "most", "chemical_potentials_from_elements_at_0_K_eV": {"O": -1.1}, "in_equilibrium_with": ["O₂ gas at 1000 K and 1 bar"]}, "opposite_growth": {"chemical_potentials_from_elements_at_0_K_eV": {"O": -4.28}, "in_equilibrium_with": ["solid Ta₄O₅ (structure by analogy)"], "adds_to_formation_energy_eV": 3.18}, "capture_of_a_carrier": {"charge_before": -2, "captures": "hole", "zero_phonon_line_eV": 2.37, "relaxation_energy_eV": 1.1, "mean_phonon_energy_meV": 48, "huang_rhys_factor": 22.7, "classical_barrier_to_nonradiative_capture_eV": 0.37, "emission_peak_if_radiative_eV": 1.28, "emission_width_at_300_K_eV": 0.63}}, "ground_state": {"method": "r²SCAN", "program": "our DFT code", "energy_above_hull_meV_per_atom": 0, "magnetic_order": "none"}, "notes_on_the_results": {"notes": ["Aligned by the mean electrostatic potential, HSE06's valence-band top lies 0.72 eV below r²SCAN's, and its conduction-band bottom 0.33 eV above r²SCAN's, whose gap is 3.64 eV with the supercell's settings. These values leave out spin–orbit coupling, which narrows the ground state's gap by 0.04 eV. Unless it is said below, a deep level stays put while those edges move, so its depth changes by that edge's shift.", "With r²SCAN, VASP also relaxed the states that are stable or nearly so in a larger supercell, of 168 atoms whose images lie 12.8 Å apart, and corrected them likewise. That changed their energies by +0.09 eV at +2, +0.03 eV at +1, +0.01 eV at 0, +0.06 eV at −1 and +0.14 eV at −2. The results include those changes, while the structures, the relaxation that follows a capture and any other state's energy are the first cell's. Counting from the valence-band top, the first cell alone gave (+2/0) at 1.35 eV; (0/−2) at 2.53 eV.", "The level (+2/0) takes more than one electron at once (negative U), and there the charge +1 lies 0.14 eV higher. The level (0/−2) takes more than one electron at once (negative U), and there the charge −1 lies 0.22 eV higher.", "At a charge of −2, it has 3 Ta at 2.02 to 2.33 Å and 3 O at 2.23 to 2.33 Å, and one O atom has moved 1.0 Å away from it. At a charge of 0, it has 1 O at 1.50 Å, and one O atom has moved 0.8 Å away from it. At a charge of +2, it has 2 O at 1.42 to 1.53 Å.", "From its element at 0 K, whatever else that would form, it costs 1.10 eV less.", "At a charge of −2 the defect can capture a hole from the valence-band top, which frees 2.37 eV. The atoms then move, by 3.1 amu^½ Å in mass-weighted distance, and give 1.10 eV to phonons, so the emission peaks at 1.28 eV. Of that relaxation, 0.26 eV is the correction for the cell's size, mostly for the ions' polarisation beyond it. The motion and its forces are only those within the cell. By the forces that set off that motion, the phonons' mean energy is 48 meV, and so the Huang–Rhys factor is 23. That makes the band 0.54 eV wide at half its height in the cold, and 0.63 eV at 300 K. The two states' parabolas cross 0.37 eV up, which is the classical barrier to capture without light. Any error in HSE06's gap passes into these energies. This capture is at the level (−1/−2), 2.37 eV above the valence-band top and 2.32 eV below the conduction-band bottom. That isn't among the levels above, since the state at a charge of −1 misses being stable by 0.22 eV where it comes nearest. In that state, with one unpaired electron and 85% of the atoms' spin on two O, it has 2 O at 1.98 to 2.32 Å and 2 Ta at 2.07 to 2.13 Å, and one O atom has moved 0.9 Å away from it. Stiff modes rule the phonons' mean energy, so the Huang–Rhys factor is a lower bound. The hole is taken from its band's edge, though by this method it first traps itself in this crystal, by 0.51 eV, which would lower the zero-phonon line by as much. In our tests in GaN, this method's emission peaks were 0.15 to 0.9 eV too low.", "O₂ is taken as no richer than at 1000 K and 1 bar, and all else is at 0 K. With the Fermi level less than 0.60 eV below the conduction-band bottom its energy is below zero, so it would form until it had pushed the Fermi level back."]}, "run_times": {"this_property": ["Our DFT code, r²SCAN single point (14 atoms, 60 k-points): 4 s on 4 vCPUs (AMD EPYC).", "Our DFT code, HSE06 single point with band energies (14 atoms, 36 k-points, bands at 7 k-points): 61 s on 16 vCPUs (AMD EPYC).", "Our DFT code, r²SCAN single point with band energies (14 atoms, 120 k-points, bands at 4 k-points): 8 s on 4 vCPUs (AMD EPYC).", "Our DFT code, r²SCAN DFPT Γ-point phonons, permittivity and Born charges with their ground state (14 atoms, 60 k-points, 60-point k-mesh for the density and further k-points of its own for the field's response): 23 s on 16 vCPUs (AMD EPYC).", "pydefect, finite-size charge corrections, 43 runs: 1 to 4 s each on 4 vCPUs (AMD EPYC), summing to 95 s.", "Its runs, timed or not, include those on the perfect crystal, and any on an element, but not those behind its hull of competing phases."]}}